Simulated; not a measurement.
{"series": "Wet etching of Si(OH)₃–NH₂, with 3 further water molecules", "what_changes": "the etchant", "about": "These values are gathered from the members' own records, and the series may have further members that aren't given here. A pair of members is compared in the methods that have both. The methods disagree on it if two put it in opposite orders, each by more than any stated margin, and it's otherwise too close to tell if one is within that margin. Signs are counted likewise. A percentage is null where the mean size is within the margin. Agreement between methods doesn't show that they're right.", "quantities": [{"quantity": "the free-energy barrier at 25 °C, in kJ/mol, as the largest rise from the separate reactants, their complex or an intermediate", "methods_and_checks": ["Each cluster is a free molecule, whose name gives the bond that breaks after a dash, or as atoms 1 and 2 of its SMILES, and one step's rate isn't a film's etch rate. The functionals' values are def2-TZVPD single points by PySCF 2.15.1, in SMD water unless another continuum is named, on B3LYP-D4's structures, which a learned potential proposed, and with B3LYP-D4's vibrations. Any CCSD(T) is Psi4 1.11's DLPNO, with MP2's correction to the basis limit and ωB97M-V's solvation. The separate reactants are the cluster alone, and the etchant with its waters, each at 1 mol/L but for water, which is pure. Every method's barrier is along the path whose top is the lowest found by ωB97M-V, though it may start from a minimum beside that path, and every method's highest free energy is on that same path, which needn't be the lowest by the other methods. These calculations missed their check against measurements. ωB97M-V's barriers are 13 kJ/mol (17%) off on average for molecules in water, and order 49 of 53 clearly different pairs rightly, but its differences are about as far off as the measured ones are large. Against films' etch rates it's 27 kJ/mol (30%) off for Si, Ge and their compounds, and 44 (54%) too low for metals' oxides. It orders only 24 of 35 clear pairs of films rightly, and wrongly makes nitride faster than silica in dilute HF, and Ge slower than Si in H₂O₂.", {"for": ["OH⁻", "H₃O⁺ (hydrolysis)", "water, helped by HF", "water, helped by F⁻", "water, helped by H₃PO₄", "water, helped by H₂PO₄⁻", "water, helped by H₂SO₄", "water, helped by NH₃", "water, helped by NH₄⁺", "water, helped by ethylenediamine", "OH⁻ with N(CH₃)₄⁺", "water, helped by acetic acid"], "about": "Water's own path also runs in such a bath, so a barrier above water's doesn't mean that this etchant slows the step."}, {"for": ["two HF", "HF with H₃O⁺", "F⁻ with NH₄⁺", "HF₂⁻ with NH₄⁺", "HF with HCl", "HF with acetic acid", "HF with H₃PO₄", "H₃PO₄ with H₃O⁺", "H₂SO₄", "water, helped by H₂SO₄", "HCl", "OH⁻ with N(CH₃)₄⁺"], "about": "The etchant's parts start together, and the cost of bringing them together from a dilute bath is left out."}], "members": [{"member": "water", "note": "Associative.", "ωB97M-V": 53.9, "PBE0-D3(BJ)": 47.2, "r²SCAN-D4": 35.9, "LC-ωPBE-D3(BJ)": 52.7, "CCSD(T)": 62.3, "ωB97M-V in C-PCM": 53.3}, {"member": "OH⁻", "note": "Associative.", "ωB97M-V": 46.8, "PBE0-D3(BJ)": 52.6, "r²SCAN-D4": 50.9, "LC-ωPBE-D3(BJ)": 48.3, "CCSD(T)": 48.7, "ωB97M-V in C-PCM": 50.0}, {"member": "H₃O⁺ (hydrolysis)", "note": "Associative.", "ωB97M-V": 29.0, "PBE0-D3(BJ)": 29.0, "r²SCAN-D4": 23.7, "LC-ωPBE-D3(BJ)": 31.0, "CCSD(T)": 32.7, "ωB97M-V in C-PCM": 29.2}, {"member": "HF", "note": "Associative.", "ωB97M-V": 16.5, "PBE0-D3(BJ)": 21.2, "r²SCAN-D4": 17.7, "LC-ωPBE-D3(BJ)": 23.4, "CCSD(T)": 15.7, "ωB97M-V in C-PCM": 18.5}, {"member": "F⁻", "note": "Associative.", "ωB97M-V": 46.0, "PBE0-D3(BJ)": 41.6, "r²SCAN-D4": 33.5, "LC-ωPBE-D3(BJ)": 49.8, "CCSD(T)": 46.9, "ωB97M-V in C-PCM": 40.8}, {"member": "HF₂⁻", "note": "Associative.", "ωB97M-V": 40.4, "PBE0-D3(BJ)": 37.9, "r²SCAN-D4": 23.2, "LC-ωPBE-D3(BJ)": 44.6, "CCSD(T)": 51.6, "ωB97M-V in C-PCM": 42.2}, {"member": "two HF", "note": "Associative. Its zero leaves out the coming together of HF and HF from a dilute bath, whose free energy is +4 kJ/mol by ωB97M-V at 1 mol/L, from three waters round each.", "ωB97M-V": 16.2, "PBE0-D3(BJ)": 18.7, "r²SCAN-D4": 16.0, "LC-ωPBE-D3(BJ)": 22.0, "CCSD(T)": 16.4, "ωB97M-V in C-PCM": 14.1}, {"member": "H₂F₃⁻", "note": "Associative.", "ωB97M-V": 20.4, "PBE0-D3(BJ)": 28.9, "r²SCAN-D4": 22.8, "LC-ωPBE-D3(BJ)": 23.9, "CCSD(T)": 24.5, "ωB97M-V in C-PCM": 22.2}, {"member": "HF with H₃O⁺", "note": "Associative. Its zero leaves out the coming together of HF and H₃O⁺ from a dilute bath, whose free energy is +21 kJ/mol by ωB97M-V at 1 mol/L, from three waters round each.", "ωB97M-V": 24.6, "PBE0-D3(BJ)": 27.7, "r²SCAN-D4": 26.9, "LC-ωPBE-D3(BJ)": 32.4, "CCSD(T)": 24.0, "ωB97M-V in C-PCM": 25.7}, {"member": "F⁻ with NH₄⁺", "note": "Associative. Its zero leaves out the coming together of F⁻ and NH₄⁺ from a dilute bath, whose free energy is −6 kJ/mol by ωB97M-V at 1 mol/L, from three waters round each.", "ωB97M-V": 52.7, "PBE0-D3(BJ)": 51.8, "r²SCAN-D4": 40.2, "LC-ωPBE-D3(BJ)": 58.1, "CCSD(T)": 59.2}, {"member": "HF₂⁻ with NH₄⁺", "note": "Associative. Its zero leaves out the coming together of HF₂⁻ and NH₄⁺ from a dilute bath, whose free energy is +11 kJ/mol by ωB97M-V at 1 mol/L, from three waters round each.", "ωB97M-V": 20.4, "PBE0-D3(BJ)": 24.8, "r²SCAN-D4": 20.1, "LC-ωPBE-D3(BJ)": 21.8, "ωB97M-V in C-PCM": 23.4}, {"member": "HF with HCl", "note": "Associative. Its zero leaves out the coming together of Cl⁻, H₃O⁺ and HF from a dilute bath, whose free energy is +45 kJ/mol by ωB97M-V at 1 mol/L, from three waters round each.", "ωB97M-V": 18.6, "PBE0-D3(BJ)": 20.1, "r²SCAN-D4": 17.7, "LC-ωPBE-D3(BJ)": 24.7, "CCSD(T)": 20.3, "ωB97M-V in C-PCM": 19.8}, {"member": "HF with acetic acid", "note": "Associative. Its zero leaves out the coming together of C₂H₄O₂ and HF from a dilute bath, whose free energy is +5 kJ/mol by ωB97M-V at 1 mol/L, from three waters round each.", "ωB97M-V": 13.6, "PBE0-D3(BJ)": 17.6, "r²SCAN-D4": 14.2, "LC-ωPBE-D3(BJ)": 19.5, "ωB97M-V in C-PCM": 16.3}, {"member": "HF with H₃PO₄", "note": "Associative. Its zero leaves out the coming together of HF and H₃PO₄ from a dilute bath, whose free energy is +3 kJ/mol by ωB97M-V at 1 mol/L, from three waters round each.", "ωB97M-V": 24.6, "PBE0-D3(BJ)": 26.8, "r²SCAN-D4": 26.5, "LC-ωPBE-D3(BJ)": 31.6, "ωB97M-V in C-PCM": 21.0}, {"member": "water, helped by HF", "note": "Associative. Its record lists a doubt.", "ωB97M-V": 13.5, "PBE0-D3(BJ)": 21.3, "r²SCAN-D4": 15.7, "LC-ωPBE-D3(BJ)": 16.9, "CCSD(T)": 21.1, "ωB97M-V in C-PCM": 13.6}, {"member": "water, helped by F⁻", "note": "Associative. Its record lists a doubt.", "ωB97M-V": 75.8, "CCSD(T)": 79.9, "ωB97M-V in C-PCM": 69.6}, {"member": "H₃PO₄", "note": "Associative.", "ωB97M-V": 26.3, "PBE0-D3(BJ)": 27.2, "r²SCAN-D4": 25.5, "LC-ωPBE-D3(BJ)": 32.2, "CCSD(T)": 28.9, "ωB97M-V in C-PCM": 20.9}, {"member": "H₂PO₄⁻", "note": "Associative.", "ωB97M-V": 26.6, "PBE0-D3(BJ)": 28.8, "r²SCAN-D4": 27.9, "LC-ωPBE-D3(BJ)": 33.6, "ωB97M-V in C-PCM": 25.2}, {"member": "H₃PO₄ with H₃O⁺", "note": "Associative. Its zero leaves out the coming together of H₃PO₄ and H₃O⁺ from a dilute bath, whose free energy is +10 kJ/mol by ωB97M-V at 1 mol/L, from three waters round each.", "ωB97M-V": 23.4, "PBE0-D3(BJ)": 24.1, "r²SCAN-D4": 23.3, "LC-ωPBE-D3(BJ)": 28.7, "ωB97M-V in C-PCM": 25.7}, {"member": "water, helped by H₃PO₄", "note": "Associative. Its record lists a doubt.", "ωB97M-V": 31.4, "PBE0-D3(BJ)": 38.1, "r²SCAN-D4": 35.4, "LC-ωPBE-D3(BJ)": 33.4, "CCSD(T)": 34.5, "ωB97M-V in C-PCM": 38.9}, {"member": "water, helped by H₂PO₄⁻", "note": "Associative.", "ωB97M-V": 23.0, "PBE0-D3(BJ)": 16.7, "r²SCAN-D4": 14.7, "LC-ωPBE-D3(BJ)": 20.0, "ωB97M-V in C-PCM": 28.4}, {"member": "H₂SO₄", "note": "Associative. Its zero leaves out the coming together of HSO₄⁻ and H₃O⁺ from a dilute bath, whose free energy is +21 kJ/mol by ωB97M-V at 1 mol/L, from three waters round each.", "ωB97M-V": 26.8, "PBE0-D3(BJ)": 29.8, "r²SCAN-D4": 29.5, "LC-ωPBE-D3(BJ)": 33.3, "ωB97M-V in C-PCM": 16.6}, {"member": "water, helped by H₂SO₄", "note": "Associative. Its zero leaves out the coming together of HSO₄⁻ and H₃O⁺ from a dilute bath, whose free energy is +13 kJ/mol by ωB97M-V at 1 mol/L, from three waters round each. Its record lists a doubt.", "ωB97M-V": 31.1, "PBE0-D3(BJ)": 31.8, "r²SCAN-D4": 32.2, "LC-ωPBE-D3(BJ)": 34.0, "ωB97M-V in C-PCM": 26.3}, {"member": "HCl", "note": "Associative. Its zero leaves out the coming together of Cl⁻ and H₃O⁺ from a dilute bath, whose free energy is +22 kJ/mol by ωB97M-V at 1 mol/L, from three waters round each.", "ωB97M-V": 43.5, "PBE0-D3(BJ)": 55.8, "r²SCAN-D4": 53.1, "LC-ωPBE-D3(BJ)": 47.3, "CCSD(T)": 44.8, "ωB97M-V in C-PCM": 48.8}, {"member": "NH₃", "note": "Associative.", "ωB97M-V": 50.8, "PBE0-D3(BJ)": 50.4, "r²SCAN-D4": 42.2, "LC-ωPBE-D3(BJ)": 53.6, "CCSD(T)": 55.5, "ωB97M-V in C-PCM": 59.2}, {"member": "water, helped by NH₃", "note": "Associative.", "ωB97M-V": 44.3, "PBE0-D3(BJ)": 43.0, "r²SCAN-D4": 34.6, "LC-ωPBE-D3(BJ)": 43.2, "CCSD(T)": 49.8, "ωB97M-V in C-PCM": 53.7}, {"member": "water, helped by NH₄⁺", "note": "Associative. Its record lists a doubt.", "ωB97M-V": 46.2, "PBE0-D3(BJ)": 37.1, "r²SCAN-D4": 23.3, "LC-ωPBE-D3(BJ)": 44.9, "CCSD(T)": 54.7, "ωB97M-V in C-PCM": 48.6}, {"member": "water, helped by ethylenediamine", "note": "Associative.", "ωB97M-V": 42.0, "PBE0-D3(BJ)": 41.9, "r²SCAN-D4": 34.8, "LC-ωPBE-D3(BJ)": 41.5, "ωB97M-V in C-PCM": 42.3}, {"member": "OH⁻ with N(CH₃)₄⁺", "note": "Associative. Its zero leaves out the coming together of C₄H₁₂N⁺ and OH⁻ from a dilute bath, whose free energy is +6 kJ/mol by ωB97M-V at 1 mol/L, from three waters round each.", "ωB97M-V": 49.0, "PBE0-D3(BJ)": 54.2, "r²SCAN-D4": 52.2, "LC-ωPBE-D3(BJ)": 50.0, "ωB97M-V in C-PCM": 61.8}, {"member": "NH₂O⁻", "note": "Associative.", "ωB97M-V": 44.7, "PBE0-D3(BJ)": 43.4, "r²SCAN-D4": 39.2, "LC-ωPBE-D3(BJ)": 42.8, "CCSD(T)": 44.1, "ωB97M-V in C-PCM": 42.1}, {"member": "NH₂OH, by its O", "note": "Associative. Its record lists a doubt.", "ωB97M-V": 50.3, "PBE0-D3(BJ)": 46.1, "r²SCAN-D4": 36.3, "LC-ωPBE-D3(BJ)": 50.9, "CCSD(T)": 55.6, "ωB97M-V in C-PCM": 60.4}, {"member": "acetic acid", "note": "Associative.", "ωB97M-V": 25.0, "PBE0-D3(BJ)": 32.4, "r²SCAN-D4": 29.4, "LC-ωPBE-D3(BJ)": 33.4, "ωB97M-V in C-PCM": 19.5}, {"member": "water, helped by acetic acid", "note": "Associative.", "ωB97M-V": 23.9, "PBE0-D3(BJ)": 22.4, "r²SCAN-D4": 14.7, "LC-ωPBE-D3(BJ)": 26.4, "ωB97M-V in C-PCM": 27.0}]}, {"quantity": "the path's highest free energy above the separate reactants at 25 °C, in kJ/mol", "methods_and_checks": ["Each cluster is a free molecule, whose name gives the bond that breaks after a dash, or as atoms 1 and 2 of its SMILES, and one step's rate isn't a film's etch rate. The functionals' values are def2-TZVPD single points by PySCF 2.15.1, in SMD water unless another continuum is named, on B3LYP-D4's structures, which a learned potential proposed, and with B3LYP-D4's vibrations. Any CCSD(T) is Psi4 1.11's DLPNO, with MP2's correction to the basis limit and ωB97M-V's solvation. The separate reactants are the cluster alone, and the etchant with its waters, each at 1 mol/L but for water, which is pure. Every method's barrier is along the path whose top is the lowest found by ωB97M-V, though it may start from a minimum beside that path, and every method's highest free energy is on that same path, which needn't be the lowest by the other methods. These calculations missed their check against measurements. ωB97M-V's barriers are 13 kJ/mol (17%) off on average for molecules in water, and order 49 of 53 clearly different pairs rightly, but its differences are about as far off as the measured ones are large. Against films' etch rates it's 27 kJ/mol (30%) off for Si, Ge and their compounds, and 44 (54%) too low for metals' oxides. It orders only 24 of 35 clear pairs of films rightly, and wrongly makes nitride faster than silica in dilute HF, and Ge slower than Si in H₂O₂.", {"for": ["OH⁻", "H₃O⁺ (hydrolysis)", "water, helped by HF", "water, helped by F⁻", "water, helped by H₃PO₄", "water, helped by H₂PO₄⁻", "water, helped by H₂SO₄", "water, helped by NH₃", "water, helped by NH₄⁺", "water, helped by ethylenediamine", "OH⁻ with N(CH₃)₄⁺", "water, helped by acetic acid"], "about": "Water's own path also runs in such a bath, so a barrier above water's doesn't mean that this etchant slows the step."}, {"for": ["two HF", "HF with H₃O⁺", "F⁻ with NH₄⁺", "HF₂⁻ with NH₄⁺", "HF with HCl", "HF with acetic acid", "HF with H₃PO₄", "H₃PO₄ with H₃O⁺", "H₂SO₄", "water, helped by H₂SO₄", "HCl", "OH⁻ with N(CH₃)₄⁺"], "about": "The etchant's parts start together, and the cost of bringing them together from a dilute bath is left out."}], "members": [{"member": "water", "ωB97M-V": 53.9, "PBE0-D3(BJ)": 47.2, "r²SCAN-D4": 35.9, "LC-ωPBE-D3(BJ)": 52.7, "CCSD(T)": 62.3, "ωB97M-V in C-PCM": 53.3}, {"member": "OH⁻", "ωB97M-V": 41.7, "PBE0-D3(BJ)": 45.2, "r²SCAN-D4": 38.9, "LC-ωPBE-D3(BJ)": 48.3, "CCSD(T)": 44.3, "ωB97M-V in C-PCM": 43.4}, {"member": "H₃O⁺ (hydrolysis)", "ωB97M-V": 16.2, "PBE0-D3(BJ)": 14.7, "r²SCAN-D4": 7.6, "LC-ωPBE-D3(BJ)": 21.4, "CCSD(T)": 18.8, "ωB97M-V in C-PCM": 12.4}, {"member": "HF", "ωB97M-V": 8.9, "PBE0-D3(BJ)": 10.2, "r²SCAN-D4": -1.0, "LC-ωPBE-D3(BJ)": 11.3, "CCSD(T)": 14.8, "ωB97M-V in C-PCM": 11.0}, {"member": "F⁻", "ωB97M-V": 46.0, "PBE0-D3(BJ)": 41.6, "r²SCAN-D4": 33.5, "LC-ωPBE-D3(BJ)": 49.8, "CCSD(T)": 46.9, "ωB97M-V in C-PCM": 40.8}, {"member": "HF₂⁻", "ωB97M-V": 40.4, "PBE0-D3(BJ)": 37.9, "r²SCAN-D4": 23.2, "LC-ωPBE-D3(BJ)": 44.6, "CCSD(T)": 51.6, "ωB97M-V in C-PCM": 42.2}, {"member": "two HF", "ωB97M-V": -3.8, "PBE0-D3(BJ)": 0.9, "r²SCAN-D4": -10.7, "LC-ωPBE-D3(BJ)": 2.3, "CCSD(T)": 2.8, "ωB97M-V in C-PCM": -2.3}, {"member": "H₂F₃⁻", "ωB97M-V": 15.8, "PBE0-D3(BJ)": 17.3, "r²SCAN-D4": 2.9, "LC-ωPBE-D3(BJ)": 20.6, "CCSD(T)": 23.8, "ωB97M-V in C-PCM": 22.2}, {"member": "HF with H₃O⁺", "ωB97M-V": -11.2, "PBE0-D3(BJ)": -8.2, "r²SCAN-D4": -14.3, "LC-ωPBE-D3(BJ)": -7.5, "CCSD(T)": -8.8, "ωB97M-V in C-PCM": -20.9}, {"member": "F⁻ with NH₄⁺", "ωB97M-V": 52.7, "PBE0-D3(BJ)": 51.8, "r²SCAN-D4": 40.2, "LC-ωPBE-D3(BJ)": 58.1, "CCSD(T)": 59.2}, {"member": "HF₂⁻ with NH₄⁺", "ωB97M-V": 20.4, "PBE0-D3(BJ)": 18.6, "r²SCAN-D4": 8.4, "LC-ωPBE-D3(BJ)": 20.4, "ωB97M-V in C-PCM": 23.4}, {"member": "HF with HCl", "ωB97M-V": -15.6, "PBE0-D3(BJ)": -11.3, "r²SCAN-D4": -18.3, "LC-ωPBE-D3(BJ)": -10.1, "CCSD(T)": -13.2, "ωB97M-V in C-PCM": -21.0}, {"member": "HF with acetic acid", "ωB97M-V": 1.8, "PBE0-D3(BJ)": 0.4, "r²SCAN-D4": -6.8, "LC-ωPBE-D3(BJ)": 1.7, "ωB97M-V in C-PCM": 1.5}, {"member": "HF with H₃PO₄", "ωB97M-V": 1.6, "PBE0-D3(BJ)": 1.3, "r²SCAN-D4": -10.8, "LC-ωPBE-D3(BJ)": 3.9, "ωB97M-V in C-PCM": 6.2}, {"member": "water, helped by HF", "ωB97M-V": 13.5, "PBE0-D3(BJ)": 14.7, "r²SCAN-D4": 4.8, "LC-ωPBE-D3(BJ)": 16.5, "CCSD(T)": 21.1, "ωB97M-V in C-PCM": 13.6}, {"member": "water, helped by F⁻", "ωB97M-V": 75.8, "CCSD(T)": 79.9, "ωB97M-V in C-PCM": 69.6}, {"member": "H₃PO₄", "ωB97M-V": 2.6, "PBE0-D3(BJ)": -2.5, "r²SCAN-D4": -9.3, "LC-ωPBE-D3(BJ)": 3.3, "CCSD(T)": 8.4, "ωB97M-V in C-PCM": -0.5}, {"member": "H₂PO₄⁻", "ωB97M-V": 22.0, "PBE0-D3(BJ)": 18.2, "r²SCAN-D4": 8.1, "LC-ωPBE-D3(BJ)": 20.9, "ωB97M-V in C-PCM": 25.2}, {"member": "H₃PO₄ with H₃O⁺", "ωB97M-V": 2.6, "PBE0-D3(BJ)": -2.0, "r²SCAN-D4": -6.5, "LC-ωPBE-D3(BJ)": 6.2, "ωB97M-V in C-PCM": 9.3}, {"member": "water, helped by H₃PO₄", "ωB97M-V": 21.2, "PBE0-D3(BJ)": 16.8, "r²SCAN-D4": 11.6, "LC-ωPBE-D3(BJ)": 21.4, "CCSD(T)": 28.7, "ωB97M-V in C-PCM": 24.8}, {"member": "water, helped by H₂PO₄⁻", "ωB97M-V": 23.0, "PBE0-D3(BJ)": 16.7, "r²SCAN-D4": 7.2, "LC-ωPBE-D3(BJ)": 17.8, "ωB97M-V in C-PCM": 28.4}, {"member": "H₂SO₄", "ωB97M-V": -8.0, "PBE0-D3(BJ)": -7.2, "r²SCAN-D4": -11.8, "LC-ωPBE-D3(BJ)": -3.7, "ωB97M-V in C-PCM": -20.7}, {"member": "water, helped by H₂SO₄", "ωB97M-V": -3.9, "PBE0-D3(BJ)": -4.8, "r²SCAN-D4": -10.8, "LC-ωPBE-D3(BJ)": -1.7, "ωB97M-V in C-PCM": -13.4}, {"member": "HCl", "ωB97M-V": 17.3, "PBE0-D3(BJ)": 24.5, "r²SCAN-D4": 23.2, "LC-ωPBE-D3(BJ)": 21.4, "CCSD(T)": 14.3, "ωB97M-V in C-PCM": 15.6}, {"member": "NH₃", "ωB97M-V": 50.8, "PBE0-D3(BJ)": 50.4, "r²SCAN-D4": 42.2, "LC-ωPBE-D3(BJ)": 53.6, "CCSD(T)": 55.5, "ωB97M-V in C-PCM": 59.2}, {"member": "water, helped by NH₃", "ωB97M-V": 44.3, "PBE0-D3(BJ)": 43.0, "r²SCAN-D4": 34.6, "LC-ωPBE-D3(BJ)": 43.2, "CCSD(T)": 49.8, "ωB97M-V in C-PCM": 53.7}, {"member": "water, helped by NH₄⁺", "ωB97M-V": 46.2, "PBE0-D3(BJ)": 37.1, "r²SCAN-D4": 23.3, "LC-ωPBE-D3(BJ)": 44.9, "CCSD(T)": 54.7, "ωB97M-V in C-PCM": 48.6}, {"member": "water, helped by ethylenediamine", "ωB97M-V": 42.0, "PBE0-D3(BJ)": 39.3, "r²SCAN-D4": 29.6, "LC-ωPBE-D3(BJ)": 41.5, "ωB97M-V in C-PCM": 42.3}, {"member": "OH⁻ with N(CH₃)₄⁺", "ωB97M-V": 37.2, "PBE0-D3(BJ)": 40.5, "r²SCAN-D4": 35.3, "LC-ωPBE-D3(BJ)": 42.9, "ωB97M-V in C-PCM": 41.1}, {"member": "NH₂O⁻", "ωB97M-V": 31.4, "PBE0-D3(BJ)": 26.6, "r²SCAN-D4": 21.3, "LC-ωPBE-D3(BJ)": 32.5, "CCSD(T)": 31.9, "ωB97M-V in C-PCM": 28.1}, {"member": "NH₂OH, by its O", "ωB97M-V": 50.3, "PBE0-D3(BJ)": 46.1, "r²SCAN-D4": 36.3, "LC-ωPBE-D3(BJ)": 50.9, "CCSD(T)": 55.6, "ωB97M-V in C-PCM": 60.4}, {"member": "acetic acid", "ωB97M-V": 17.6, "PBE0-D3(BJ)": 17.7, "r²SCAN-D4": 8.1, "LC-ωPBE-D3(BJ)": 18.8, "ωB97M-V in C-PCM": 19.5}, {"member": "water, helped by acetic acid", "ωB97M-V": 23.9, "PBE0-D3(BJ)": 21.0, "r²SCAN-D4": 11.2, "LC-ωPBE-D3(BJ)": 26.4, "ωB97M-V in C-PCM": 27.0}]}, {"quantity": "the free energy of the whole reaction with the neutral reagent, between separate molecules with no explicit water at 25 °C, in kJ/mol", "methods_and_checks": ["Each cluster is a free molecule, whose name gives the bond that breaks after a dash, or as atoms 1 and 2 of its SMILES, and one step's rate isn't a film's etch rate. The functionals' values are def2-TZVPD single points by PySCF 2.15.1, in SMD water unless another continuum is named, on B3LYP-D4's structures, which a learned potential proposed, and with B3LYP-D4's vibrations. Any CCSD(T) is Psi4 1.11's DLPNO, with MP2's correction to the basis limit and ωB97M-V's solvation. The separate reactants are the cluster alone, and the etchant with its waters, each at 1 mol/L but for water, which is pure.", "Against eight measured equilibria, ωB97M-V's net reactions are 28 kJ/mol (109%) too favourable for the four in which HF replaces a borate's OH, and 6 (47%) off on average for the rest.", {"for": ["HF"], "about": "Against the NBS tables (Wagman et al., J. Phys. Chem. Ref. Data 11, Suppl. 2, 1982), ωB97M-V in SMD hydrates a lone HF 14 kJ/mol (43%) too weakly, and a water 4 kJ/mol (16%) too strongly, which by itself makes the side with HF too high."}], "members": [{"member": "water", "ωB97M-V": -44.4, "PBE0-D3(BJ)": -42.2, "r²SCAN-D4": -47.3, "LC-ωPBE-D3(BJ)": -41.1, "CCSD(T)": -44.9, "ωB97M-V in C-PCM": -50.0}, {"member": "HF", "ωB97M-V": -78.5, "PBE0-D3(BJ)": -75.1, "r²SCAN-D4": -83.5, "LC-ωPBE-D3(BJ)": -74.2, "CCSD(T)": -80.0}, {"member": "H₃PO₄", "ωB97M-V": -37.0, "PBE0-D3(BJ)": -35.3, "r²SCAN-D4": -38.9, "LC-ωPBE-D3(BJ)": -35.6, "CCSD(T)": -39.1, "ωB97M-V in C-PCM": -44.4}, {"member": "H₂SO₄", "ωB97M-V": -30.0, "PBE0-D3(BJ)": -27.9, "r²SCAN-D4": -32.2, "LC-ωPBE-D3(BJ)": -28.2, "CCSD(T)": -31.8, "ωB97M-V in C-PCM": -35.7}, {"member": "HCl", "ωB97M-V": -34.6, "PBE0-D3(BJ)": -37.6, "r²SCAN-D4": -37.9, "LC-ωPBE-D3(BJ)": -33.1, "CCSD(T)": -34.6, "ωB97M-V in C-PCM": -34.8}, {"member": "NH₂OH, by its O", "ωB97M-V": -30.4, "PBE0-D3(BJ)": -26.7, "r²SCAN-D4": -33.4, "LC-ωPBE-D3(BJ)": -25.4, "CCSD(T)": -32.0, "ωB97M-V in C-PCM": -33.1}, {"member": "acetic acid", "ωB97M-V": -21.1, "PBE0-D3(BJ)": -17.3, "r²SCAN-D4": -22.6, "LC-ωPBE-D3(BJ)": -17.1, "CCSD(T)": -22.3, "ωB97M-V in C-PCM": -26.8}]}]}